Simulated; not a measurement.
{"formula": "Bi4Se3S3", "space_group": "Pmc2_1", "property": "point defect", "of": {"defect": "Se on S's site", "site": ["S", "2b", 0.5, 0.4456, 0.2738]}, "method": {"name": "r²SCAN+rVV10 supercell at one k-point, searched from several starting structures in PBEsol, corrected for its size, and set against HSE06's band edges", "program": "VASP 6.6.1, with our DFT code for the band edges and the permittivity, and pydefect 0.10.1 for the correction", "known_error": "This sort of defect wasn't checked systematically, but donors' levels deeper than 0.1 eV were 0.4 eV from measured ones on average, and anion vacancies' 0.6 eV; formation energies were 0.5 eV off for Schottky and Frenkel pairs, nearly all in halides, and a like calculation of neutral oxygen vacancies was 0.8 eV off."}, "notes": ["Charges from +2 to −2 were calculated, in a supercell of 60 atoms whose images lie 11.3 Å apart. There, at one mean-value k-point, away from Γ, VASP relaxed 19 defect structures with PBEsol, and then, with r²SCAN+rVV10, the best at each charge that the defect held. A relaxation stops, often at its first step in the second functional, once it is predicted to gain under 4 meV more in the first or 8 meV in the second, and that gain is counted. One that runs out of steps may have up to 50 meV left. The size correction (after Kumagai and Oba) uses a static permittivity of 20 to 107 by axis. Of three sites it is on the one that is lowest at a charge of 0, by 0.03 and 0.04 eV in PBEsol. Its other charges were started only there, and on another site its levels may differ.", "An electron that might trap itself beside it wasn't sought. Only the nearest neighbours are listed, so longer bonds may be left out.", "The remaining notes are on the crystal's structure and ground state.", "Without spin–orbit coupling, the gap in r²SCAN+rVV10 of a compound of Pb, Bi or Po can be far wider than the real one, as it is in PbTe and Bi₂Te₃.", "With spin–orbit coupling a gap in r²SCAN+rVV10 is usually too narrow, so it needn't be nearer the real one than the gap without."], "caution": "Some of these results are doubtful; see the notes after them.", "values": {"host_band_gap_eV": 1.68, "stable_charges": [2, 0], "further_charges_may_be_stable": true, "transition_levels": [{"charges": "+2/0", "above_valence_band_eV": 0.37, "below_conduction_band_eV": 1.31}], "formation_energy_with_fermi_level_at_valence_band_top_eV": {"+2": -0.76, "0": -0.02}, "formation_energy_with_fermi_level_in_mid_gap_eV": -0.02, "growth_for_these_energies": {"favours_the_defect": "most", "chemical_potentials_from_elements_at_0_K_eV": {"Se": 0.0, "S": -0.02}, "in_equilibrium_with": ["the phases into which the crystal would decompose, in its place", "solid Bi₂S₃ from the Materials Project", "solid Bi₂Se₂S (structure by analogy)"]}}, "structure": {"cell": {"a": 4.062, "b": 11.312, "c": 11.572}, "sites": [["Bi", "2a", 0, 0.0877, 0], ["Bi", "2a", 0, 0.2911, 0.3265], ["Bi", "2b", 0.5, 0.2114, 0.6505], ["Bi", "2b", 0.5, 0.4215, 0.9702], ["Se", "2a", 0, 0.0469, 0.7099], ["Se", "2a", 0, 0.3846, 0.5433], ["Se", "2b", 0.5, 0.1177, 0.4337], ["S", "2a", 0, 0.3075, 0.8651], ["S", "2b", 0.5, 0.1991, 0.1063], ["S", "2b", 0.5, 0.4456, 0.2738]], "relaxed_in": "r²SCAN+rVV10", "starting_structure": "a calculated one from the Materials Project"}, "ground_state": {"method": "r²SCAN+rVV10", "program": "our DFT code", "energy_above_hull_meV_per_atom": 11, "magnetic_order": "none"}, "notes_on_the_results": {"notes": ["Aligned by the mean electrostatic potential, HSE06's valence-band top lies 0.23 eV below r²SCAN+rVV10's, and its conduction-band bottom 0.08 eV above r²SCAN+rVV10's, whose gap is 1.38 eV with the supercell's settings. These values leave out spin–orbit coupling, which narrows the ground state's gap by 0.51 eV. Unless it is said below, a deep level stays put while those edges move, so its depth changes by that edge's shift.", "The level (+2/0) is where those two charges cross, but the charge +1 may be stable between them, since its electron might trap itself in so polar a crystal, and no distortion that would trap it was calculated. The charge of 0 may not be stable at all, since the state at a charge of +1 may lie lower.", "At a charge of 0, it has 4 Bi at 2.84 to 3.46 Å and 1 S at 3.42 Å, where S had 4 Bi at 2.72 to 3.52 Å and 1 S at 3.40 Å. At a charge of +2, it has 1 S at 2.28 Å, where S had 3 Bi at 2.74 Å (of which 3 Bi are now 2.95 to 4.05 Å away), and lies 0.9 Å off the site.", "These energies put the crystal 11 meV per atom above its competing phases of other formulas, which is within the functional's error, so it is taken as level with them, which narrows the chemical potentials' range or fixes them.", "These further numbers aren't settled. With a calculated band mass of 0.55 free-electron masses, a hydrogen-like model would bind the electron at a charge of +1 by under 0.01 eV.", "With the Fermi level less than 0.38 eV above the valence-band top its energy is below zero, so it would form until it had pushed the Fermi level back. When neutral it costs about nothing, so it mixes freely with the host."]}, "run_times": {"this_property": ["Our DFT code, r²SCAN single point, 2 runs (20 atoms): 25 s (20 k-points) and 49 s (84 k-points) on 4 vCPUs (AMD EPYC).", "Our DFT code, r²SCAN single point with band energies, 2 runs (20 atoms, 20 k-points): 19 s (bands at 18 k-points) and 28 s (bands at 59 k-points) on 16 vCPUs (AMD EPYC).", "Our DFT code, r²SCAN single point with band energies, 2 runs (20 atoms): 31 s (20 k-points, bands at 7 k-points) and 41 s (63 k-points, bands at 4 k-points) on 4 vCPUs (AMD EPYC).", "Our DFT code, HSE06 single point with band energies (20 atoms, 32 k-points, bands at 3 k-points): 3.5 min on 32 vCPUs (AMD EPYC).", "Our DFT code, r²SCAN DFPT Γ-point phonons, permittivity and Born charges with their ground state (20 atoms, 40 k-points, further k-points of its own for the field's response): 5.7 min on 16 vCPUs (AMD EPYC).", "pydefect, finite-size charge corrections, 14 runs: 3 to 5 s each on 4 vCPUs (Intel Xeon), summing to 54 s.", "Its runs, timed or not, include those on the perfect crystal, and any on an element, but not those behind its hull of competing phases."]}}